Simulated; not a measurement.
{"formula": "Ba3CaMg", "space_group": "Cmcm", "property": "relaxed structure and formation energy", "method": {"name": "r²SCAN", "program": "dft", "known_error": "On alloys and other crystals with few anions or none in our tests, it missed measured formation enthalpies by 0.05 eV per atom and volumes by 1.5% on average. Its competing phases and elements may have used any of our builds. Put on one zero, their energies agreed within 0.13 meV per atom in nine of ten, but about one magnetic run in fifty ended in another state."}, "notes": ["A learned potential took the relaxation's first steps, and DFT finished it. No distortion of lower symmetry was looked for, except any that an order of spins or orbitals brings, so the crystal may be unstable against one.", "The hull is built from a list of measured and predicted phases of these elements, in the same method. Most of those were relaxed by a learned potential and then loosely by DFT, which in a few left the potential's cell as it was.", "The states at the Fermi level are averaged over about 0.1 eV.", "A label such as Ba1 counts that element's sites, in the structure's order.", "The formation energy is relative to bcc Ba, fcc Ca and hcp Mg.", "Our list of phases has no other structure of this formula, so none was compared."], "caution": "Some of these results are doubtful; see the notes after them.", "values": {"formation_energy_eV_per_atom": 0.036, "energy_above_hull_meV_per_atom": 75, "cohesive_energy_eV_per_atom": 1.95, "band_gap_eV": 0.0, "states_at_fermi_level_per_eV_per_atom": 0.83, "unenhanced_sommerfeld_coefficient_mJ_per_K2_per_mol_of_atoms": 1.96, "density_g_per_cm3": 3.05, "volume_Å3_per_atom": 51.83, "magnetic_order": "antiferromagnetic", "kind_of_order_is_decided_in_this_method": true, "net_moment_μB_per_formula_unit": 0.0, "dimensions_of_bonding": 3, "is_polar": false, "nearest_neighbours_Å": {"Ba–Ca": 3.92, "Ba–Mg": 3.92}, "neighbours": {"Ba1": "2 Ca at 3.95 Å, 2 Mg at 4.01 Å and 9 Ba (4 at 4.53, 2 at 4.60 and 3 at 4.65 Å)", "Ba2": "4 Mg at 3.92 Å, 4 Ca (2 at 3.97 and 2 at 3.98 Å) and 6 Ba (4 at 4.53, 1 at 4.61 and 1 at 4.65 Å)", "Ba3": "2 Ca at 3.92 Å, 2 Mg at 3.97 Å and 9 Ba at 4.53 to 4.68 Å", "Ca": "8 Ba at 3.92 to 3.98 Å", "Mg": "8 Ba (4 at 3.92, 2 at 3.97 and 2 at 4.01 Å)"}, "lowest_mixture_of_other_formulas": [{"formula": "Ba", "share_of_atoms": 0.6}, {"formula": "CaMg2", "space_group": "P6_3/mmc", "share_of_atoms": 0.3, "formation_energy_eV_per_atom": -0.131, "structure_is_from": "the Materials Project"}, {"formula": "Ca", "share_of_atoms": 0.1}], "energy_above_that_mixture_meV_per_atom": 75}, "structure": {"cell": {"a": 6.414, "b": 25.245, "c": 6.403}, "sites": [["Ba", "4c", 0, 0.0655, 0.25], ["Ba", "4c", 0, 0.2498, 0.25], ["Ba", "4c", 0, 0.4323, 0.25], ["Ca", "4c", 0, 0.8429, 0.25], ["Mg", "4c", 0, 0.6607, 0.25]], "relaxed_in": "r²SCAN", "before_relaxation": {"source": "a calculated one from the Alexandria database", "space_group": "Cmcm", "cell": {"a": 6.389, "b": 24.802, "c": 6.364}, "sites": [["Ba", "4c", 0, 0.0636, 0.25], ["Ba", "4c", 0, 0.2504, 0.25], ["Ba", "4c", 0, 0.4346, 0.25], ["Ca", "4c", 0, 0.8434, 0.25], ["Mg", "4c", 0, 0.6591, 0.25]]}}, "notes_on_the_results": {"notes": ["Only some starts reach its moments, and DFT often gives such a metal moments that the real one lacks, so this one's may not be real."]}, "run_times": {"relaxation_and_ground_state": ["The learned potential PET-MAD, first guess at the structure, which DFT may not use (10 atoms): 14 s on 4 vCPUs (Intel Xeon).", "r²SCAN single point, 7 runs (10 atoms): from 13 s (64 k-points, light settings) to 77 s (64 k-points, spin-polarised, light settings) on 4 vCPUs (AMD EPYC), summing to 5.6 min.", "r²SCAN single point, 5 runs (spin-polarised, light settings): from 20 s (10 atoms, 100 k-points) to 1.8 min (20 atoms, 50 k-points) on 16 vCPUs (AMD EPYC), summing to 4.0 min.", "r²SCAN relaxation, 5 runs: from 13 s (10 atoms, 160 k-points, 2 steps) to 1.7 min (20 atoms, 80 k-points, spin-polarised, 4 steps) on 16 vCPUs (AMD EPYC), summing to 4.0 min.", "r²SCAN single point with band energies (20 atoms, 80 k-points, bands at 66 k-points, spin-polarised): 2.2 min on 16 vCPUs (AMD EPYC).", "Together these used 3.1 vCPU-hours."]}}